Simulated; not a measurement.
{"formula": "La7TcBr12", "space_group": "R-3", "property": "orbital make-up of the electronic states", "method": {"name": "r²SCAN+rVV10, with Löwdin's projections of the states", "program": "our DFT code", "known_error": "In our tests on 61 crystals, our DFT code and VASP agreed within 0.05 eV on a centre and 1 point on a share nine times in ten, but another choice of orbitals often changes a share by 10 to 60% of itself, and typically moves a centre by 0.1 eV, or by 0.3 for an early metal's d and 0.7 for a metal's p."}, "notes": ["Our DFT code projects the states on free atoms' orbitals, made orthogonal by Löwdin's method, and our own script averages over energy, so counts and shares are approximate.", "A shell's centre is the mean energy of the middle 80% of its filled states, over all its element's atoms, and its marks are the means around their 10% and 90% points. Its count includes its share of the bonds, so a formally empty shell has one too.", "Energies are from the valence-band top, and states are counted down to −12 eV, or −17 for La 5d and Br 4p. A shell may have gaps between its marks, so its centre is a mean and needn't be a level. Weight in a distant band can pull a mark far out, and the centre too.", "The shares of the highest filled and the lowest empty state are means over any states that are degenerate with them. Those within 0.3 eV can differ, since a flatter band nearby can outweigh that state.", "The rest of the states lies in shells that aren't named, such as most elements' outer s, or in no orbital, as between the atoms. Most metals' empty p shells aren't projected on, so their neighbours' counts and shares take in part of that weight.", "The d shell of La is wide enough to take in part of the neighbours' states, so its weight in the filled states can be too high.", "The f shell of La is empty in the free atom, so its count is mixed in from other states, and its weight in the filled states depends much on the projection.", "r²SCAN puts the empty f levels of La too low, so their share of the lowest empty states can be too high.", "These states are calculated without spin–orbit coupling, which would split Br 4p.", "The remaining notes are on the crystal's structure and ground state.", "r²SCAN+rVV10 can choose the wrong magnetic order, or give one to a crystal that really has none."], "caution": "The crystal's structure or ground state is in some doubt; see the notes after the results.", "structure": {"cell": {"a": 15.407, "c": 10.295}, "sites": [["La", "3a", 0, 0, 0], ["La", "18f", 0.0434, 0.1653, 0.3405], ["Tc", "3b", 0, 0, 0.5], ["Br", "18f", 0.0254, 0.5883, 0.1627], ["Br", "18f", 0.0496, 0.1867, 0.8468]], "relaxed_in": "r²SCAN+rVV10", "starting_structure": "a calculated one from the Alexandria database"}, "values": {"filled_shells": {"La 5d": {"electrons_per_atom": 1.9, "centre_eV": -3.2, "lower_mark_eV": null, "upper_mark_eV": -0.3}, "La 4f": {"electrons_per_atom": 0.2, "centre_eV": -2.63, "lower_mark_eV": -5.0, "upper_mark_eV": -0.3}, "Tc 4d": {"electrons_per_atom": 6.2, "centre_eV": -1.67, "lower_mark_eV": -2.3, "upper_mark_eV": -1.2}, "Br 4p": {"electrons_per_atom": 5.3, "centre_eV": -4.89, "lower_mark_eV": -5.6, "upper_mark_eV": -4.2}}, "shares_within_0.3_eV_of_the_valence_band_top_percent": {"La 5d": 72, "Br 4p": 7, "La 4f": 6, "Tc 4d": 2, "the rest": 13}, "shares_within_0.3_eV_of_the_conduction_band_bottom_percent": {"La 5d": 69, "La 4f": 16, "Br 4p": 5, "Tc 4d": 1, "the rest": 8}, "shares_of_the_highest_filled_state_percent": {"La 5d": 71, "Br 4p": 10, "La 4f": 8, "Tc 4d": 7, "the rest": 5}, "shares_of_the_lowest_empty_state_percent": {"La 5d": 54, "La 4f": 28, "Br 4p": 5, "the rest": 13}}, "ground_state": {"method": "r²SCAN+rVV10", "program": "our DFT code", "energy_above_hull_meV_per_atom": 17, "magnetic_order": "antiferromagnetic"}, "notes_on_the_results": {"notes": ["Part of La 5d lies far down, among the s bands, which pull its lower mark down to −7.8 eV, so that isn't given as a value.", "The remaining notes are on the crystal's structure and ground state.", "In r²SCAN+rVV10, a gap as narrow as this crystal's is often half the real one, or less."]}, "run_times": {"this_property": ["Our DFT code, r²SCAN+rVV10 single point with density of states, with its SCF unconverged (40 atoms, 36 k-points, 168-point k-mesh for the density of states, spin-polarised): 34 min on 16 vCPUs (Intel Xeon).", "Our DFT code, r²SCAN+rVV10 single point with density of states (40 atoms, 36 k-points, 168-point k-mesh for the density of states, spin-polarised): 32 min on 32 vCPUs (Intel Xeon).", "Together these used 26 vCPU-hours."]}}